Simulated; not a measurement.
{"formula": "AuI", "space_group": "P4_2/ncm", "property": "band gap", "method": {"name": "HSE06, without phonons or spin–orbit coupling, but for the values that name the coupling", "program": "dft", "known_error": "In our tests on 150 semiconductors to which it gave 1 to 4 eV, HSE06 missed the measured gap by 0.3 eV on average, and was up to about 1 eV too narrow in ionic ones."}, "notes": ["HSE06's band edges were sought on its k-mesh, at points where the ground state's bands lie at or near their edges, and where its own levels pointed to a narrower gap. So a place that symmetry doesn't fix is usually taken from those bands, and is only rough.", "The change that spin–orbit coupling makes to the gap is from HSE06 made self-consistent with it.", "In our tests on 16 gaps under 4 eV, HSE06 with the coupling was 0.2 eV narrower than measured on average, and it can be 1 eV narrower in an ionic crystal.", "Coordinates of k are in the reciprocal axes of the conventional cell."], "structure": {"origin_choice": 2, "cell": {"a": 4.249, "c": 14.137}, "sites": [["Au", "4c", 0, 0, 0.5], ["I", "4e", 0.25, 0.25, 0.1528]], "relaxed_in": "r²SCAN+rVV10", "starting_structure": "a measured one from the Crystallography Open Database"}, "values": {"band_gap_eV": 2.2, "gap_type": "indirect", "valence_top_at": "Γ", "conduction_bottom_at": "near k = (0.47, 0, 0)", "least_direct_gap_eV": 2.61, "least_direct_gap_at": "Γ", "band_gap_with_spin_orbit_eV": 1.96, "least_direct_gap_with_spin_orbit_eV": 2.4}, "ground_state": {"method": "r²SCAN+rVV10", "program": "dft", "energy_above_hull_meV_per_atom": 4, "band_gap_eV": 1.59, "band_gap_with_spin_orbit_eV": 1.38, "magnetic_order": "none"}, "run_times": {"this_property": ["HSE06 single point with band energies, 2 runs (8 atoms): 11 s (16 k-points, bands at 2 k-points) and 19 s (36 k-points, bands at 7 k-points) on 16 vCPUs (AMD EPYC).", "HSE06+SOC single point with band energies (8 atoms, 16 k-points, bands at 2 k-points): 96 s on 16 vCPUs (AMD EPYC).", "Together these used 34 vCPU-minutes."]}}